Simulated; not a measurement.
{"formula": "SrGa2Br6", "space_group": "R3", "property": "orbital make-up of the electronic states", "method": {"name": "r²SCAN+rVV10, with Löwdin's projections of the states", "program": "our DFT code", "known_error": "In our tests on 61 crystals, our DFT code and VASP agreed within 0.05 eV on a centre and 1 point on a share nine times in ten, but another choice of orbitals often changes a share by 10 to 60% of itself, and typically moves a centre by 0.1 eV, or by 0.3 for an early metal's d and 0.7 for a metal's p."}, "notes": ["Our DFT code projects the states on free atoms' orbitals, made orthogonal by Löwdin's method, and our own script averages over energy, so counts and shares are approximate.", "A shell's centre is the mean energy of the middle 80% of its filled states, over all its element's atoms, and its marks are the means around their 10% and 90% points. Its count includes its share of the bonds, so a formally empty shell has one too.", "Energies are from the valence-band top, and states are counted down to −17 eV. A shell may have gaps between its marks, so its centre is a mean and needn't be a level. Weight in a distant band can pull a mark far out, and the centre too.", "The shares of the highest filled and the lowest empty state are means over any states that are degenerate with them. Those within 0.3 eV can differ, since a flatter band nearby can outweigh that state.", "The rest of the states lies in shells that aren't named, such as most elements' outer s, or in no orbital, as between the atoms. Most metals' empty p shells aren't projected on, so their neighbours' counts and shares take in part of that weight.", "The empty d shell of Sr is projected on for the shares, and not for the counts.", "The d shell of Sr is wide enough to take in part of the neighbours' states, so its weight in the filled states can be too high.", "These states are calculated without spin–orbit coupling, which would split Br 4p.", "The remaining notes are on the crystal's structure and ground state.", "The gap of a halide in r²SCAN+rVV10 is typically 25 to 35% too narrow, by our tests."], "structure": {"cell": {"a": 6.894, "c": 21.972}, "sites": [["Sr", "3a", 0, 0, 0], ["Ga", "3a", 0, 0, 0.2785], ["Ga", "3a", 0, 0, 0.387], ["Br", "9b", 0.0105, 0.3418, 0.0929], ["Br", "9b", 0.0126, 0.6732, 0.9061]], "relaxed_in": "r²SCAN+rVV10", "starting_structure": "a calculated one from the Open Quantum Materials Database"}, "values": {"filled_shells": {"Ga 4s": {"electrons_per_atom": 1.1, "centre_eV": -6.25, "lower_mark_eV": -13.0, "upper_mark_eV": -1.7}, "Ga 4p": {"electrons_per_atom": 1.7, "centre_eV": null, "lower_mark_eV": null, "upper_mark_eV": -0.8}, "Br 4p": {"electrons_per_atom": 5.4, "centre_eV": -2.04, "lower_mark_eV": -3.7, "upper_mark_eV": -1.0}}, "shares_within_0.3_eV_of_the_valence_band_top_percent": {"Br 4p": 66, "Ga 4p": 19, "Ga 4s": 12, "Sr 4d": 1, "the rest": 2}, "shares_within_0.3_eV_of_the_conduction_band_bottom_percent": {"Ga 4s": 46, "Br 4p": 38, "Ga 4p": 5, "Sr 4d": 1, "the rest": 10}, "shares_of_the_highest_filled_state_percent": {"Br 4p": 67, "Ga 4p": 19, "Ga 4s": 11, "the rest": 2}, "shares_of_the_lowest_empty_state_percent": {"Ga 4s": 43, "Br 4p": 36, "Ga 4p": 10, "the rest": 11}}, "ground_state": {"method": "r²SCAN+rVV10", "program": "our DFT code", "energy_above_hull_meV_per_atom": 16, "magnetic_order": "none"}, "notes_on_the_results": {"notes": ["Part of Ga 4p lies far down, among the s bands, which pull its lower mark down to −14.5 eV, and can pull its centre too, which comes out at −5.10 eV, so neither is given as a value."]}, "run_times": {"this_property": ["Our DFT code, r²SCAN+rVV10 single point with density of states, 2 runs (9 atoms, 5×5×5 k-mesh, 10×10×10 k-mesh for the density of states): 32 to 39 s each on 16 vCPUs (AMD EPYC).", "Of these, the runs added for the analysis of the shells (methods run: r²SCAN+rVV10) used 10 vCPU-minutes.", "Of these, the runs added for the analysis of the band edges (methods run: r²SCAN+rVV10) used 8.5 vCPU-minutes.", "A calculation may also rest on runs that weren't added for it."]}}